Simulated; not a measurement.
{"formula": "La3Au2Si3", "space_group": "Cmcm", "property": "Bader charges", "method": {"name": "r²SCAN, with Bader's analysis of the density", "program": "our DFT code", "known_error": "In our tests on over 100 crystals, our DFT code's and VASP's mean charges of an element differed by 0.01 e in the median, and by about 0.3 e at most, in perchlorates, where our DFT code's match a calculation with all the electrons."}, "notes": ["Sites are numbered by element in the order of the structure's list, and are given only where an element's atoms differ by 0.05 e or more.", "A Bader charge is not an oxidation state: in a salt it's usually smaller, and in an alloy it also counts how the atoms share the space.", "Our own script averages the atoms' charges, and gives any maximum of the density on a bond between two like atoms of a non-metal or metalloid to those atoms.", "Electrons between the atoms, as in an electride, count as an atom's unless the density has a maximum there.", "The values leave out spin–orbit coupling."], "values": {"mean_charges_e": {"La": 1.54, "Au": -1.32, "Si": -0.66}, "charges_of_unlike_sites_e": {"La1": 1.49, "La2": 1.56, "Si1": -1.01, "Si2": -0.49}, "mean_basin_volumes_Å3": {"La": 23.0, "Au": 26.8, "Si": 23.7}}, "structure": {"cell": {"a": 4.37, "b": 11.271, "c": 15.72}, "sites": [["La", "4c", 0, 0.0702, 0.25], ["La", "8f", 0, 0.3562, 0.096], ["Au", "8f", 0, 0.3536, 0.615], ["Si", "4c", 0, 0.788, 0.25], ["Si", "8f", 0, 0.0737, 0.0528]], "relaxed_in": "r²SCAN", "starting_structure": "a calculated one from the Alexandria database"}, "ground_state": {"method": "r²SCAN", "program": "our DFT code", "energy_above_hull_meV_per_atom": 48, "magnetic_order": "none"}, "run_times": {"this_property": ["Our DFT code, r²SCAN single point with Bader charges (16 atoms, 288 k-points): 20 s on 16 vCPUs (AMD EPYC)."]}}